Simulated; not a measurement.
{"material": "amorphous Si₄₉Al₂₂B₂₁Zn₈ oxide", "family": "silicate glasses and oxynitrides", "design": {"base": "Si", "second": "Al", "second_percent": 22, "third": "Zn", "third_percent": 8, "fourth": "B", "fourth_percent": 21, "nitrogen": 0}, "nominal_atomic_percent": {"Al": 8.13, "B": 7.76, "O": 63.03, "Si": 18.11, "Zn": 2.96}, "method": "One cell of this glass, which learned potentials quenched from the melt and DFT then relaxed. One cell's values scatter about the glass's. Springs kept the hot anions from pairing. So fast a quench leaves more disorder than a real glass has, and the composition may really crystallise or unmix. VASP then calculated the cells in r²SCAN+rVV10 at one k-point, without spin. A learned potential proposes how the ions follow a strain or a field, and directions in which it slides are pinned. That can leave one cell's modulus a fifth too high. The moduli are Voigt's averages, an upper bound. Neighbours are counted within 1.32 times the cation's usual distance to its three nearest anions, and their means are over the cations. The mean bond length averages each kind of bond's median. The formation energy is from the elements' crystals and molecules, with no correction. The electrons' responses are plain r²SCAN's. The spectrum is of independent electrons on a finer mesh, with the empty bands raised by HSE06's shift. Tauc's line is fitted where α is 30,000 to 200,000 per cm, and no gap is given where it ends well below the cells' lowest transitions. The index is at 633 nm, from ε∞ in a finite field, with that spectrum's dispersion.", "check_against_measurements": {"summary": "Against measurements on dense films and bulk glasses of oxides and oxynitrides, this method's mean error, and its root-mean-square error in a change, were: density 1% low and 5% (45 cases); Young's modulus 18% low and 21% (29 cases); index 1% high and 3% (34 cases); dielectric constant κ 3% low and 37% (76 cases); Tauc gap 13% low and 23% (31 cases, and 1 with no value). Over amorphous materials of all sorts, they were 1% high and 2% for 50 bond lengths, and 1% high and 13% for 53 coordination numbers. No formation energy or thermal conductivity was compared.", "properties": {"density": {"bar": "met", "least_change_taken_as_resolved": "12%"}, "Young's modulus": {"bar": "missed, with an error in a change of 21% (23% among films), against a bar of 11% and 64% for predicting no change", "least_change_taken_as_resolved": "26%"}, "refractive index": {"bar": "missed, with an error in a change of 4.1% among films, against a bar of 3.5% and 19% for predicting no change", "least_change_taken_as_resolved": "7%"}, "dielectric constant κ": {"bar": "missed, with an error in a change of 37% (45% among films), against a bar of 15% and 90% for predicting no change", "least_change_taken_as_resolved": "57%"}, "Tauc gap": {"bar": "missed, with an error in a change of 23%, against a bar of 9% and 39% for predicting no change", "least_change_taken_as_resolved": "26%"}, "mean bond length": {"bar": "missed, with an error in a change of 2.7% among films, against a bar of 2% and 22% for predicting no change", "least_change_taken_as_resolved": "4%"}, "mean coordination number": {"bar": "missed, with an error in a change of 13% (15% among films), against a bar of 10% and 69% for predicting no change", "least_change_taken_as_resolved": "17%"}}}, "atoms_in_the_cell": {"Al": 8, "B": 8, "O": 65, "Si": 19, "Zn": 3}, "density_g_per_cm3": 2.258, "youngs_modulus_gpa": 52.271, "mean_coordination": 3.711, "mean_bond_length_angstrom": 1.627, "formation_energy_ev_per_atom": -2.817, "bulk_modulus_gpa": 40.957, "shear_modulus_gpa": 20.303, "failures": [], "structure_from_the_learned_potential": {"cubic_cell_side_angstrom": 11.503, "positions_angstrom": {"Al": [[8.374, 10.337, 0.858], [2.838, 4.261, 11.079], [1.677, 9.405, 6.651], [1.355, 11.257, 9.305], [3.738, 1.277, 11.205], [5.878, 7.892, 7.361], [4.216, 0.162, 2.846], [9.183, 2.899, 10.321]], "B": [[10.502, 10.374, 2.725], [4.029, 4.846, 4.638], [7.556, 1.514, 5.558], [2.466, 6.384, 1.365], [1.238, 8.264, 0.231], [8.467, 3.763, 2.683], [8.312, 8.329, 10.493], [9.781, 8.056, 3.583]], "O": [[10.445, 11.417, 7.466], [7.707, 1.02, 4.275], [8.698, 5.088, 2.823], [2.573, 10.344, 5.553], [1.567, 4.429, 9.813], [8.675, 7.263, 9.745], [7.65, 11.375, 11.169], [11.393, 9.08, 6.411], [9.407, 2.881, 2.2], [8.484, 1.338, 6.498], [2.095, 9.34, 0.451], [9.253, 9.259, 11.005], [0.193, 10.801, 3.164], [7.365, 9.511, 1.993], [1.147, 1.43, 8.715], [1.407, 7.088, 0.835], [2.835, 5.768, 7.898], [10.301, 9.111, 8.698], [7.051, 8.589, 10.912], [1.958, 7.687, 6.385], [4.211, 3.578, 5.151], [4.081, 1.027, 5.873], [4.789, 5.263, 3.608], [9.354, 1.812, 8.995], [4.85, 7.107, 10.573], [5.107, 10.279, 3.197], [2.738, 0.661, 3.687], [1.741, 10.018, 8.234], [5.638, 8.834, 8.744], [2.584, 5.091, 1.055], [6.739, 1.013, 1.688], [1.664, 3.559, 7.327], [9.131, 7.543, 4.697], [7.773, 2.546, 11.248], [0.611, 2.553, 2.088], [9.835, 10.854, 1.645], [2.828, 11.4, 10.393], [7.234, 3.292, 3.056], [10.866, 2.38, 6.941], [5.227, 1.622, 3.581], [1.49, 1.233, 6.016], [6.411, 2.234, 5.858], [11.451, 10.909, 10.304], [10.255, 7.22, 2.598], [10.953, 4.856, 1.498], [9.284, 4.589, 9.917], [3.067, 5.617, 5.218], [3.387, 7.039, 2.145], [0.146, 5.684, 7.895], [6.905, 5.485, 10.468], [10.69, 2.729, 11.364], [7.032, 9.252, 4.632], [4.459, 4.531, 10.594], [7.357, 7.553, 6.64], [9.92, 9.379, 3.52], [3.633, 0.047, 1.143], [2.58, 2.52, 11.242], [5.734, 7.695, 3.034], [8.943, 6.257, 0.515], [4.555, 7.26, 6.574], [0.189, 8.352, 10.868], [5.58, 5.784, 1.213], [5.401, 1.406, 10.963], [4.653, 9.62, 11.135], [8.845, 9.617, 6.464]], "Si": [[10.214, 9.85, 7.247], [3.283, 10.307, 0.058], [2.676, 0.392, 5.313], [4.873, 6.458, 2.499], [10.745, 9.485, 10.219], [6.318, 9.211, 3.156], [6.905, 1.239, 0.026], [8.101, 8.48, 5.56], [8.484, 5.808, 10.515], [5.443, 5.667, 11.103], [9.751, 5.883, 1.858], [10.842, 3.226, 1.448], [9.723, 1.385, 7.523], [6.855, 1.732, 3.085], [4.952, 2.176, 5.179], [3.126, 6.579, 6.523], [0.933, 2.145, 7.222], [5.536, 8.54, 10.312], [1.498, 4.905, 8.246]], "Zn": [[0.804, 2.582, 10.335], [0.056, 7.25, 7.034], [0.866, 0.903, 2.75]]}}, "structure_relaxed_by_dft": {"cubic_cell_side_angstrom": 11.508, "positions_angstrom": {"Al": [[8.39, 10.35, 0.853], [2.841, 4.256, 11.07], [1.664, 9.401, 6.644], [1.36, 11.262, 9.305], [3.736, 1.275, 11.204], [5.873, 7.904, 7.374], [4.212, 0.16, 2.846], [9.191, 2.898, 10.33]], "B": [[10.526, 10.386, 2.717], [4.043, 4.846, 4.651], [7.565, 1.5, 5.564], [2.473, 6.381, 1.368], [1.238, 8.271, 0.247], [8.467, 3.762, 2.69], [8.316, 8.334, 10.505], [9.782, 8.076, 3.587]], "O": [[10.453, 11.423, 7.464], [7.713, 0.999, 4.276], [8.685, 5.092, 2.821], [2.564, 10.341, 5.547], [1.564, 4.425, 9.814], [8.686, 7.27, 9.753], [7.662, 11.383, 11.168], [11.384, 9.077, 6.419], [9.416, 2.884, 2.207], [8.492, 1.341, 6.507], [2.108, 9.341, 0.446], [9.256, 9.269, 11.019], [0.232, 10.801, 3.138], [7.379, 9.533, 1.988], [1.143, 1.43, 8.718], [1.407, 7.096, 0.857], [2.832, 5.779, 7.913], [10.3, 9.129, 8.716], [7.054, 8.593, 10.921], [1.948, 7.685, 6.39], [4.22, 3.569, 5.148], [4.08, 1.012, 5.873], [4.814, 5.278, 3.631], [9.379, 1.817, 9.002], [4.848, 7.116, 10.607], [5.107, 10.279, 3.179], [2.739, 0.665, 3.684], [1.732, 10.025, 8.225], [5.63, 8.839, 8.76], [2.585, 5.088, 1.037], [6.735, 1.016, 1.681], [1.67, 3.563, 7.327], [9.136, 7.57, 4.709], [7.777, 2.549, 11.253], [0.623, 2.577, 2.096], [9.852, 10.865, 1.637], [2.832, 11.405, 10.393], [7.24, 3.274, 3.068], [10.874, 2.385, 6.935], [5.229, 1.603, 3.585], [1.493, 1.231, 6.02], [6.413, 2.212, 5.858], [11.465, 10.925, 10.31], [10.233, 7.231, 2.599], [10.939, 4.869, 1.5], [9.287, 4.587, 9.923], [3.079, 5.614, 5.237], [3.408, 7.023, 2.146], [0.142, 5.683, 7.894], [6.905, 5.498, 10.458], [10.692, 2.733, 11.374], [7.032, 9.261, 4.629], [4.461, 4.532, 10.579], [7.341, 7.556, 6.639], [9.943, 9.398, 3.522], [3.629, 0.055, 1.145], [2.578, 2.517, 11.244], [5.768, 7.696, 3.005], [8.925, 6.26, 0.515], [4.547, 7.281, 6.594], [0.181, 8.37, 10.896], [5.585, 5.753, 1.212], [5.4, 1.393, 10.962], [4.664, 9.637, 11.152], [8.833, 9.621, 6.484]], "Si": [[10.209, 9.854, 7.258], [3.287, 10.316, 0.062], [2.672, 0.386, 5.308], [4.898, 6.45, 2.501], [10.748, 9.501, 10.236], [6.329, 9.219, 3.147], [6.907, 1.239, 0.021], [8.092, 8.491, 5.569], [8.487, 5.813, 10.515], [5.446, 5.664, 11.105], [9.734, 5.894, 1.858], [10.845, 3.238, 1.451], [9.734, 1.388, 7.524], [6.857, 1.714, 3.089], [4.953, 2.166, 5.184], [3.125, 6.585, 6.533], [0.936, 2.149, 7.223], [5.537, 8.545, 10.332], [1.497, 4.907, 8.249]], "Zn": [[0.8, 2.585, 10.339], [0.049, 7.243, 7.016], [0.866, 0.915, 2.729]]}}, "run_times": ["melt and quench on the learned potential PET-MAD-S 1.6 (with VASP's single points, to correct its pressure), 6 runs (100 to 103 atoms): 7,280 to 7,666 s each on 4 vCPUs (AMD EPYC).", "r²SCAN+rVV10 relaxation in VASP, 6 runs (100 to 103 atoms): 454 to 1,492 s each on 16 vCPUs (AMD EPYC, Intel Xeon).", "r²SCAN response to a field in VASP, 4 runs (100 atoms): 691 to 902 s each on 16 vCPUs (AMD EPYC, Intel Xeon).", "r²SCAN+rVV10 force constants in VASP, 4 runs (100 atoms): 621 to 1,443 s each on 16 vCPUs (AMD EPYC, Intel Xeon).", "r²SCAN+rVV10 elastic constants in VASP, 6 runs (100 to 103 atoms): 1,265 to 2,679 s each on 16 vCPUs (AMD EPYC, Intel Xeon).", "HSE06 levels in VASP, 4 runs (100 atoms): 147 to 217 s each on 16 vCPUs (AMD EPYC, Intel Xeon).", "r²SCAN optical spectrum in VASP, 4 runs (100 atoms): 335 to 818 s each on 16 vCPUs (AMD EPYC, Intel Xeon).", "r²SCAN response to a field in VASP (again, by damped steps, as the Born charges had missed their sum rule), 2 runs (100 atoms): 1,583 to 1,801 s each on 16 vCPUs (AMD EPYC)."]}